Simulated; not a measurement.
{"formula": "Sc2MnIr3", "space_group": "P6_3/mmc", "property": "relaxed structure and formation energy", "method": {"name": "r²SCAN", "program": "dft", "known_error": "On magnetic metals in our tests, it missed measured formation enthalpies by 0.08 eV per atom and volumes by 2% on average. Its competing phases and elements may have used any of our builds. Put on one zero, their energies agreed within 0.13 meV per atom in nine of ten, but about one magnetic run in fifty ended in another state."}, "notes": ["A learned potential took the relaxation's first steps, and DFT finished it. No distortion of lower symmetry was looked for, except any that an order of spins or orbitals brings, so the crystal may be unstable against one.", "The values with spin–orbit coupling rest on a further run, with no atom moved and the spins started along c. All the others leave it out.", "The hull is built from a list of measured and predicted phases of these elements, in the same method. Most of those were relaxed by a learned potential and then loosely by DFT, which in a few left the potential's cell as it was.", "In our tests the cohesive energies of 22 transition metals missed by 0.4 eV per atom on average, and a compound carries its elements' errors in proportion.", "The states at the Fermi level are averaged over about 0.1 eV.", "The formation energy is relative to hcp Sc (ferromagnetic in r²SCAN, unlike the real metal; the moments lower that metal by about 40 meV per Sc atom), antiferromagnetic δ-Mn (lower in r²SCAN than its usual form) and fcc Ir.", "Our list of phases has no other structure of this formula, so none was compared.", "r²SCAN can give a metal moments that are too large, or that the real one lacks, and can choose the wrong order."], "caution": "Some of these results are doubtful; see the notes after them.", "values": {"formation_energy_eV_per_atom": -0.831, "energy_above_hull_meV_per_atom": 74, "cohesive_energy_eV_per_atom": 6.27, "band_gap_eV": 0.0, "states_at_fermi_level_per_eV_per_atom": 0.65, "unenhanced_sommerfeld_coefficient_mJ_per_K2_per_mol_of_atoms": 1.53, "density_g_per_cm3": 12.29, "volume_Å3_per_atom": 16.25, "magnetic_order": "antiferromagnetic", "kind_of_order_is_decided_in_this_method": true, "net_moment_μB_per_formula_unit": 0.0, "formation_energy_with_spin_orbit_eV_per_atom": -0.838, "band_gap_with_spin_orbit_eV": 0.0, "states_at_fermi_level_with_spin_orbit_per_eV_per_atom": 0.65, "dimensions_of_bonding": 3, "is_polar": false, "nearest_neighbours_Å": {"Mn–Ir": 2.54, "Sc–Ir": 2.92}, "neighbours": {"Sc": "9 Ir (3 at 2.92 and 6 at 3.04 Å), 4 Sc (1 at 2.96 and 3 at 3.23 Å) and 3 Mn at 3.11 Å", "Mn": "6 Ir at 2.54 Å and 6 Sc at 3.11 Å [icosahedron]", "Ir": "2 Mn at 2.54 Å, 4 Ir (2 at 2.60 and 2 at 2.72 Å) and 6 Sc (2 at 2.92 and 4 at 3.04 Å) [icosahedron]"}, "shortest_distances_of_other_pairs_Å": {"Mn–Mn": 3.98}, "lowest_mixture_of_other_formulas": [{"formula": "ScIr", "space_group": "Pm-3m", "share_of_atoms": 0.667, "formation_energy_eV_per_atom": -1.122, "structure_is_from": "the Materials Project"}, {"formula": "MnIr", "space_group": "P4/mmm", "share_of_atoms": 0.333, "formation_energy_eV_per_atom": -0.471, "structure_is_by_analogy": true}], "energy_above_that_mixture_meV_per_atom": 74}, "structure": {"cell": {"a": 5.317, "c": 7.966}, "sites": [["Sc", "4f", "1/3", "2/3", 0.064], ["Mn", "2a", 0, 0, 0], ["Ir", "6h", 0.8295, 0.659, 0.25]], "relaxed_in": "r²SCAN", "before_relaxation": {"source": "a calculated one from the Open Quantum Materials Database", "space_group": "P6_3/mmc", "cell": {"a": 5.272, "c": 7.998}, "sites": [["Sc", "4f", "1/3", "2/3", 0.0634], ["Mn", "2a", 0, 0, 0], ["Ir", "6h", 0.8308, 0.6616, 0.25]]}}, "notes_on_the_results": {"notes": ["A non-collinear magnetic order, of which none was calculated, is likely to be lower.", "In its magnetic order, a distortion shifts atoms by up to 0.02 Å, which is averaged out in the structure that is given."]}, "run_times": {"relaxation_and_ground_state": ["The learned potential PET-OMat, first guess at the structure, which DFT may not use (12 atoms): 9 s on 4 vCPUs (AMD EPYC).", "r²SCAN single point, 3 runs (12 atoms, spin-polarised): from 15 s (75 k-points) to 20 s (384 k-points, light settings) on 4 vCPUs (AMD EPYC), summing to 51 s.", "r²SCAN single point, 11 runs (spin-polarised): from 9 s (12 atoms, 320 k-points, light settings) to 1.7 min (24 atoms, 400 k-points) on 16 vCPUs (AMD EPYC), summing to 7.3 min.", "r²SCAN relaxation, 4 runs (spin-polarised): from 13 s (12 atoms, 245 k-points, 5 steps) to 86 s (24 atoms, 96 k-points, 6 steps) on 16 vCPUs (AMD EPYC), summing to 3.4 min.", "r²SCAN single point with band energies (24 atoms, 400 k-points, bands at 116 k-points, spin-polarised): 2.8 min on 16 vCPUs (AMD EPYC).", "r²SCAN single point with density of states (24 atoms, 48 k-points, 384-point k-mesh for the density of states, spin-polarised): 55 s on 16 vCPUs (AMD EPYC).", "r²SCAN+SOC single point with density of states (24 atoms, 48 k-points, 384-point k-mesh for the density of states): 2.1 min on 16 vCPUs (AMD EPYC).", "Together these used 4.5 vCPU-hours."]}}